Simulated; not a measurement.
{"formula": "HfTi3O8", "space_group": "P-1", "property": "spin–orbit splittings at the band edges", "method": {"name": "r²SCAN with spin–orbit coupling", "program": "dft", "known_error": "In our tests on 11 semiconductors with no atom heavier than tellurium, r²SCAN's split-off energies were typically 5% under the measured ones (in Carrier and Wei, arXiv:cond-mat/0403409), while its gaps are usually too narrow, and its spin splittings have had only one test against measurement (Sakano et al., arXiv:1205.3005)."}, "notes": ["The bands, and so the gap, were made self-consistent with spin–orbit coupling, with no atom moved.", "The crystal has an inversion, which with time reversal keeps every level twofold, so no band's spins are split.", "Coordinates of k are in the reciprocal axes of the conventional cell.", "The remaining notes are on the crystal's structure and ground state.", "The gap in r²SCAN is typically 20 to 30% too narrow, by our tests."], "structure": {"cell": {"a": 4.891, "b": 5.16, "c": 9.853, "alpha": 91.16, "beta": 90.99, "gamma": 99.23}, "sites": [["Hf", "2i", 0.2148, 0.2923, 0.228], ["Ti", "2i", 0.2172, 0.2761, 0.7245], ["Ti", "2i", 0.2349, 0.7904, 0.5234], ["Ti", "2i", 0.2372, 0.7901, 0.0265], ["O", "2i", 0.0377, 0.0412, 0.3764], ["O", "2i", 0.0461, 0.0427, 0.8702], ["O", "2i", 0.0598, 0.5562, 0.3781], ["O", "2i", 0.0687, 0.5327, 0.881], ["O", "2i", 0.4231, 0.6312, 0.6524], ["O", "2i", 0.4411, 0.1368, 0.5934], ["O", "2i", 0.4409, 0.6567, 0.1605], ["O", "2i", 0.4441, 0.1448, 0.0863]], "relaxed_in": "r²SCAN", "starting_structure": "an ordered model of a disordered alloy, made by putting other elements into a structure from the Materials Project or the Crystallography Open Database and relaxing it with the learned potential PET-OMat"}, "values": {"r²SCAN_gap_without_the_coupling_eV": 2.87, "r²SCAN_gap_with_the_coupling_eV": 2.87, "valence_top_at": "Γ", "conduction_bottom_at": "near k = (0.46, −0.5, 0.21)", "valence_spin_splitting_meV": 0, "valence_spin_splitting_coefficient_α_eV_Å": 0, "conduction_spin_splitting_meV": 0, "conduction_spin_splitting_coefficient_α_eV_Å": 0}, "ground_state": {"method": "r²SCAN", "program": "dft", "energy_above_hull_meV_per_atom": 50, "magnetic_order": "none"}, "notes_on_the_results": {"notes": ["Without the coupling, neither edge is a threefold level that lies clear of the other bands, so no split-off energy is given."]}, "run_times": {"this_property": ["r²SCAN+SOC single point with band energies (24 atoms, 40 k-points, with a search for the band edges over many further k-points): 26 s on 16 vCPUs (AMD EPYC)."]}}